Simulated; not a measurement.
{"formula": "Na7O2Br3", "space_group": "I4/mmm", "property": "Bader charges", "method": {"name": "r²SCAN, with Bader's analysis of the density", "program": "our DFT code", "known_error": "In our tests on over 100 crystals, our DFT code's and VASP's mean charges of an element differed by 0.01 e in the median, and by about 0.3 e at most, in perchlorates, where our DFT code's match a calculation with all the electrons."}, "notes": ["A Bader charge is not an oxidation state: in a salt it's usually smaller, and in an alloy it also counts how the atoms share the space.", "Our own script averages the atoms' charges, and gives any maximum of the density on a bond between two like atoms of a non-metal or metalloid to those atoms.", "The remaining notes are on the crystal's structure and ground state.", "The gap in r²SCAN is typically 20 to 30% too narrow, by our tests."], "values": {"mean_charges_e": {"Na": 0.85, "O": -1.61, "Br": -0.91}, "mean_basin_volumes_Å3": {"Na": 9.5, "O": 21.4, "Br": 44.5}}, "structure": {"cell": {"a": 4.508, "c": 23.898}, "sites": [["Na", "2a", 0, 0, 0], ["Na", "4e", 0, 0, 0.1895], ["Na", "8g", 0, 0.5, 0.0951], ["O", "4e", 0, 0, 0.0953], ["Br", "2b", 0, 0, 0.5], ["Br", "4e", 0, 0, 0.312]], "relaxed_in": "r²SCAN", "starting_structure": "a calculated one, made by putting other elements into a structure from the Materials Project or the Crystallography Open Database and relaxing it with the learned potential PET-OMat"}, "ground_state": {"method": "r²SCAN", "program": "our DFT code", "energy_above_hull_meV_per_atom": 1, "magnetic_order": "none"}, "run_times": {"this_property": ["Our DFT code, r²SCAN single point with Bader charges (12 atoms, 144 k-points): 20 s on 4 vCPUs (Intel Xeon)."]}}